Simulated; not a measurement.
{"formula": "YNi4Zn2", "space_group": "I4/mmm", "property": "plasma frequency and Fermi velocity", "method": {"name": "r²SCAN", "program": "The DFT code and BoltzTraP2 26.3.1", "known_error": "In our tests on 28 metals, its plasma frequencies missed the measured ones by 13% in the median and were mostly too high, most of all in the magnets Fe and FeSn, at 1.7 and 2.6 times the measured."}, "notes": ["BoltzTraP2 interpolated the bands from 511 irreducible k-points. The sums over the Fermi surface are at 300 K, without spin–orbit coupling. The plasma frequency is Drude's, unscreened. All electrons are taken to have one mean free path λ, which isn't calculated. Correlations that make electrons heavier are left out."], "values": {"plasma_frequency_eV": 4.2, "rms_fermi_velocity_1e5_m_per_s": 3.8, "resistivity_times_mean_free_path_1e-16_ohm_m2": 11.0, "lowest_plasma_frequency_eV": 3.27, "highest_plasma_frequency_eV": 4.59, "resistivity_times_mean_free_path_along_best_axis_1e-16_ohm_m2": 9.36, "resistivity_times_mean_free_path_along_worst_axis_1e-16_ohm_m2": 17.0}, "structure": {"cell": {"a": 6.189, "c": 4.918}, "sites": [["Y", "2a", 0, 0, 0], ["Ni", "8h", 0.3081, 0.3081, 0], ["Zn", "4d", 0, 0.5, 0.25]], "relaxed_in": "r²SCAN", "starting_structure": "a calculated one from the Alexandria database"}, "ground_state": {"method": "r²SCAN", "program": "dft", "energy_above_hull_meV_per_atom": 100, "magnetic_order": "none"}, "notes_on_the_results": {"notes": ["The plasma frequency is 4.59 eV in the ab plane and 3.27 along c, with a root mean square of 4.20. On their own k-mesh, these sums have 0.63 states per eV and atom at the Fermi level.", "The resistivity times λ is 9.36 × 10⁻¹⁶ Ω m² in the ab plane and 17.0 along c, with a harmonic mean of 11.0."]}, "run_times": {"this_property": ["r²SCAN single point with band energies, 2 runs (7 atoms, 8×8×8 k-mesh): 16 s (bands at 84 k-points) and 27 s (bands at 244 k-points) on 4 vCPUs (Intel Xeon).", "r²SCAN single point with band energies, 3 runs (7 atoms, 8×8×8 k-mesh): from 8 s to 22 s (both of those: bands at 320 k-points) on 16 vCPUs (Intel Xeon), summing to 41 s.", "BoltzTraP2, band interpolation and Boltzmann transport, 3 runs (7 atoms, 7 bands): from 6 s (84 irreducible k-points) to 8 s (244 irreducible k-points) on 4 vCPUs (AMD EPYC), summing to 20 s.", "Together these used 15 vCPU-minutes."]}}